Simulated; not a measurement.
{"formula": "TiPO4", "space_group": "Cmcm", "property": "orbital make-up of the electronic states", "method": {"name": "r²SCAN+U (U = 1.4 eV on Ti), with Löwdin's projections of the states", "program": "our DFT code", "known_error": "In our tests on eleven compounds of Cr to Ni, VASP's U, which acts on other orbitals than our DFT code's, gave the d states 1 to 9 points more of the valence edge, in one made the lowest empty state another band's, and moved the d states' centre up by up to 0.4 eV and the anion's p down by up to 0.6 in the five where those were compared, while another choice of orbitals often changes a share by 10 to 60% of itself."}, "notes": ["Our DFT code projects the states on free atoms' orbitals, made orthogonal by Löwdin's method, and our own script averages over energy, so counts and shares are approximate.", "A shell's centre is the mean energy of the middle 80% of its filled states, over all its element's atoms, and its marks are the means around their 10% and 90% points. Its count includes its share of the bonds, so a formally empty shell has one too.", "What a shell has below the lowest energy that is counted, as in the 2s bands of N, O and F, is left out, so its count can be short.", "Energies are from the valence-band top, and states are counted down to −12 eV. A shell may have gaps between its marks, so its centre is a mean and needn't be a level. Weight in a distant band can pull a mark far out, and the centre too.", "The U lowers the filled states of the shell that it acts on and raises the empty ones, so these figures depend on its size.", "The shares of the highest filled and the lowest empty state are means over any states that are degenerate with them. Those within 0.3 eV can differ, since a flatter band nearby can outweigh that state.", "The rest of the states lies in shells that aren't named, such as most elements' outer s, or in no orbital, as between the atoms. Most metals' empty p shells aren't projected on, so their neighbours' counts and shares take in part of that weight.", "The remaining notes are on the crystal's structure and ground state.", "r²SCAN+U can choose the wrong magnetic order, or give one to a crystal that really has none.", "A U can give moments to a compound with one d electron that really has none, as it does the metal SrVO₃, and VO₂, whose ions really pair."], "caution": "The crystal's structure or ground state is in some doubt; see the notes after the results.", "values": {"filled_shells": {"Ti 3d": {"electrons_per_atom": 2.1, "centre_eV": -2.98, "lower_mark_eV": -7.9, "upper_mark_eV": -0.1}, "P 3p": {"electrons_per_atom": 1.0, "centre_eV": -7.23, "lower_mark_eV": -8.0, "upper_mark_eV": -4.7}, "O 2p": {"electrons_per_atom": 5.0, "centre_eV": -4.92, "lower_mark_eV": -8.2, "upper_mark_eV": -2.7}}, "shares_within_0.3_eV_of_the_valence_band_top_percent": {"Ti 3d": 88, "O 2p": 9, "P 3p": 1, "the rest": 2}, "shares_within_0.3_eV_of_the_conduction_band_bottom_percent": {"Ti 3d": 88, "O 2p": 8, "P 3p": 1, "the rest": 3}, "shares_of_the_highest_filled_state_percent": {"Ti 3d": 85, "O 2p": 13, "the rest": 1}, "shares_of_the_lowest_empty_state_percent": {"Ti 3d": 87, "O 2p": 5, "P 3p": 3, "the rest": 5}}, "structure": {"cell": {"a": 5.304, "b": 7.935, "c": 6.434}, "sites": [["Ti", "4a", 0, 0, 0], ["P", "4c", 0, 0.3495, 0.25], ["O", "8f", 0, 0.2423, 0.0541], ["O", "8g", 0.2411, 0.4615, 0.25]], "relaxed_in": "r²SCAN+U (U = 1.4 eV on Ti)", "starting_structure": "a calculated one from the Open Quantum Materials Database"}, "ground_state": {"method": "r²SCAN+U", "program": "our DFT code", "energy_above_hull_meV_per_atom": 0, "magnetic_order": "antiferromagnetic"}, "notes_on_the_results": {"notes": ["The remaining notes are on the crystal's structure and ground state.", "The crystal's relaxation began in space group P2_1/m with 24 atoms in the primitive cell, and ended within 0.03 Å of the higher symmetry of space group Cmcm.", "The electrons with a U may settle in several states, and this is the lowest that a search found in this cell."]}, "run_times": {"this_property": ["Our DFT code, r²SCAN+U single point with density of states (24 atoms, 80 k-points, 693-point k-mesh for the density of states, spin-polarised): 2.6 min on 16 vCPUs (Intel Xeon)."]}}